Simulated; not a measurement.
{"series": "A film of polar (Pca2₁) Hf₀.₅Zr₀.₅O₂ (111), 6 cation planes thick, at the polar bulk's lattice, between Pt(111) electrodes", "what_changes": "the foreign atoms at the top face", "about": "These values are gathered from the members' own records, and the series may have further members that aren't given here. A pair of members is compared in the methods that have both. The methods disagree on it if two put it in opposite orders, each by more than any stated margin, and it's otherwise too close to tell if one is within that margin. Signs are counted likewise. A percentage is null where the mean size is within the margin. Agreement between methods doesn't show that they're right.", "quantities": [{"quantity": "the electron barrier at the top electrode, with the polarisation pointing towards it, with HSE06's band edges, in eV", "methods_and_checks": ["Each is a shorted, periodic stack at 0 K, relaxed in r²SCAN+rVV10 in VASP from one domain, with interfaces that the learned potential PET-MAD proposed. The other methods are single points on that structure. The electrodes are strained onto the film, by amounts and in cells that can differ between members. An alloy is one ordered arrangement. A stack with an electrode of pure Fe, Co or Ni has collinear spin, and any other has no spin, even if it's magnetic. A barrier is the distance from the Fermi level to the film's band edge, extrapolated to its outermost cations along the straight line of the electrostatic potential at its middle's atoms, whose slope is the field. In a polar (001) fluorite that line is fitted with a tail from each face, which falls to 31% a plane, so its field is the one that the middle would have without the faces' distortions. The values with HSE06's edges are r²SCAN+rVV10's, moved by HSE06's shift of the edge in the film's bulk, so for one bulk their changes are r²SCAN+rVV10's own. These ideal interfaces miss our marks against measured ones, which are rough, oxidised and full of defects. Our 52 barriers with HSE06's edges are a mean of 0.6 eV (28%) off, counting three that we couldn't calculate as wholly wrong, and their changes between electrodes 0.47 eV (94%), with 71% of signs right. In GaN the Fermi level always came out too near the valence band, by up to 1.2 eV. In our own tests, HSE06 in the whole stack differed from its edges alone by a mean of 0.15 eV, and by up to 0.7 (25%). An electrode twice as thick moved two stacks' barriers by up to 0.07 eV (3%), and Quantum ESPRESSO matched VASP's PBEsol barriers to a mean of 0.01 eV (under 1%). Faces of nearly the same energy can have very different barriers, and the search can miss a lower one. Between HfO₂, Hf₀.₅Zr₀.₅O₂ and ZrO₂ on one electrode, beyond the usual shift between those films, 30% of the barriers differed by over 0.25 eV (14% of their mean), and the worst by 2.5 eV, which can reverse the change on switching. So such a difference may come from the face that was found, and not from the film or electrode."], "members": [{"member": "1/2 H added for each outermost cation", "note": "It has doubts on a distorted electrode and the k-mesh.", "HSE06's edges on r²SCAN+rVV10's line-up": 2.58}, {"member": "1/2 N added for each outermost cation", "note": "It has doubts on a distorted electrode and the k-mesh.", "HSE06's edges on r²SCAN+rVV10's line-up": 2.52}, {"member": "1/2 O added and 1/2 H added for each outermost cation", "note": "The film is reconstructed at the face that the polarisation points towards, which can move a barrier by several tenths of an eV. It has doubts on a distorted electrode and the k-mesh.", "HSE06's edges on r²SCAN+rVV10's line-up": 3.19}, {"member": "1/2 O removed and 1/2 N added for each outermost cation", "note": "It has doubts on a distorted electrode and the k-mesh.", "HSE06's edges on r²SCAN+rVV10's line-up": 2.6}, {"member": "no change", "note": "It has doubts on a distorted electrode.", "HSE06's edges on r²SCAN+rVV10's line-up": 2.83}]}, {"quantity": "the electron barrier at the top electrode, with the polarisation pointing towards it, in eV", "methods_and_checks": ["Each is a shorted, periodic stack at 0 K, relaxed in r²SCAN+rVV10 in VASP from one domain, with interfaces that the learned potential PET-MAD proposed. The other methods are single points on that structure. The electrodes are strained onto the film, by amounts and in cells that can differ between members. An alloy is one ordered arrangement. A stack with an electrode of pure Fe, Co or Ni has collinear spin, and any other has no spin, even if it's magnetic. A barrier is the distance from the Fermi level to the film's band edge, extrapolated to its outermost cations along the straight line of the electrostatic potential at its middle's atoms, whose slope is the field. In a polar (001) fluorite that line is fitted with a tail from each face, which falls to 31% a plane, so its field is the one that the middle would have without the faces' distortions. These ideal interfaces miss our marks against measured ones, which are rough, oxidised and full of defects. Our 52 barriers with HSE06's edges are a mean of 0.6 eV (28%) off, counting three that we couldn't calculate as wholly wrong, and their changes between electrodes 0.47 eV (94%), with 71% of signs right. In GaN the Fermi level always came out too near the valence band, by up to 1.2 eV. In our own tests, HSE06 in the whole stack differed from its edges alone by a mean of 0.15 eV, and by up to 0.7 (25%). An electrode twice as thick moved two stacks' barriers by up to 0.07 eV (3%), and Quantum ESPRESSO matched VASP's PBEsol barriers to a mean of 0.01 eV (under 1%). Faces of nearly the same energy can have very different barriers, and the search can miss a lower one. Between HfO₂, Hf₀.₅Zr₀.₅O₂ and ZrO₂ on one electrode, beyond the usual shift between those films, 30% of the barriers differed by over 0.25 eV (14% of their mean), and the worst by 2.5 eV, which can reverse the change on switching. So such a difference may come from the face that was found, and not from the film or electrode."], "members": [{"member": "1/2 H added for each outermost cation", "note": "It has doubts on a distorted electrode and the k-mesh.", "r²SCAN+rVV10": 2.15, "PBEsol": 1.89, "LDA": 1.83, "RPBE": 1.94, "TASK": 2.56}, {"member": "1/2 N added for each outermost cation", "note": "It has doubts on a distorted electrode and the k-mesh.", "r²SCAN+rVV10": 2.1, "PBEsol": 1.83, "LDA": 1.78, "RPBE": 1.88, "TASK": 2.52}, {"member": "1/2 O added and 1/2 H added for each outermost cation", "note": "The film is reconstructed at the face that the polarisation points towards, which can move a barrier by several tenths of an eV. It has doubts on a distorted electrode and the k-mesh.", "r²SCAN+rVV10": 2.77, "PBEsol": 2.45, "LDA": 2.39, "RPBE": 2.49, "TASK": 3.26}, {"member": "1/2 O removed and 1/2 N added for each outermost cation", "note": "It has doubts on a distorted electrode and the k-mesh.", "r²SCAN+rVV10": 2.18, "PBEsol": 1.91, "LDA": 1.86, "RPBE": 1.97, "TASK": 2.59}, {"member": "no change", "note": "It has doubts on a distorted electrode.", "r²SCAN+rVV10": 2.41, "PBEsol": 2.1, "LDA": 2.05, "RPBE": 2.17, "TASK": 2.86}], "agreement": {"margin": 0.05, "all methods": {"on_each_member's_sign": {"agree": 5, "disagree": 0}, "on_each_pair's_order": {"agree": 8, "disagree": 0, "too_close_to_tell": 2}}, "PBEsol against r²SCAN+rVV10": {"on_each_member's_sign": {"agree": 5, "disagree": 0}, "on_each_pair's_order": {"agree": 8, "disagree": 0, "too_close_to_tell": 2}, "mean_difference": -0.286, "mean_absolute_difference_as_percent_of_the_mean_size": 12.3, "mean_absolute_difference_in_changes_between_members_as_percent_of_their_mean_size": 10.0}, "LDA against r²SCAN+rVV10": {"on_each_member's_sign": {"agree": 5, "disagree": 0}, "on_each_pair's_order": {"agree": 8, "disagree": 0, "too_close_to_tell": 2}, "mean_difference": -0.34, "mean_absolute_difference_as_percent_of_the_mean_size": 14.6, "mean_absolute_difference_in_changes_between_members_as_percent_of_their_mean_size": 10.0}, "RPBE against r²SCAN+rVV10": {"on_each_member's_sign": {"agree": 5, "disagree": 0}, "on_each_pair's_order": {"agree": 8, "disagree": 0, "too_close_to_tell": 2}, "mean_difference": -0.232, "mean_absolute_difference_as_percent_of_the_mean_size": 10.0, "mean_absolute_difference_in_changes_between_members_as_percent_of_their_mean_size": 10.6}, "TASK against r²SCAN+rVV10": {"on_each_member's_sign": {"agree": 5, "disagree": 0}, "on_each_pair's_order": {"agree": 8, "disagree": 0, "too_close_to_tell": 2}, "mean_difference": 0.436, "mean_absolute_difference_as_percent_of_the_mean_size": 18.8, "mean_absolute_difference_in_changes_between_members_as_percent_of_their_mean_size": 12.5}}}, {"quantity": "the electron barrier at the top electrode, with the polarisation pointing away from it, with HSE06's band edges, in eV", "methods_and_checks": ["Each is a shorted, periodic stack at 0 K, relaxed in r²SCAN+rVV10 in VASP from one domain, with interfaces that the learned potential PET-MAD proposed. The other methods are single points on that structure. The electrodes are strained onto the film, by amounts and in cells that can differ between members. An alloy is one ordered arrangement. A stack with an electrode of pure Fe, Co or Ni has collinear spin, and any other has no spin, even if it's magnetic. A barrier is the distance from the Fermi level to the film's band edge, extrapolated to its outermost cations along the straight line of the electrostatic potential at its middle's atoms, whose slope is the field. In a polar (001) fluorite that line is fitted with a tail from each face, which falls to 31% a plane, so its field is the one that the middle would have without the faces' distortions. The values with HSE06's edges are r²SCAN+rVV10's, moved by HSE06's shift of the edge in the film's bulk, so for one bulk their changes are r²SCAN+rVV10's own. These ideal interfaces miss our marks against measured ones, which are rough, oxidised and full of defects. Our 52 barriers with HSE06's edges are a mean of 0.6 eV (28%) off, counting three that we couldn't calculate as wholly wrong, and their changes between electrodes 0.47 eV (94%), with 71% of signs right. In GaN the Fermi level always came out too near the valence band, by up to 1.2 eV. In our own tests, HSE06 in the whole stack differed from its edges alone by a mean of 0.15 eV, and by up to 0.7 (25%). An electrode twice as thick moved two stacks' barriers by up to 0.07 eV (3%), and Quantum ESPRESSO matched VASP's PBEsol barriers to a mean of 0.01 eV (under 1%). Faces of nearly the same energy can have very different barriers, and the search can miss a lower one. Between HfO₂, Hf₀.₅Zr₀.₅O₂ and ZrO₂ on one electrode, beyond the usual shift between those films, 30% of the barriers differed by over 0.25 eV (14% of their mean), and the worst by 2.5 eV, which can reverse the change on switching. So such a difference may come from the face that was found, and not from the film or electrode."], "members": [{"member": "1/2 H added for each outermost cation", "note": "It has doubts on a distorted electrode and the k-mesh.", "HSE06's edges on r²SCAN+rVV10's line-up": 2.5}, {"member": "1/2 N added for each outermost cation", "note": "It has doubts on a distorted electrode and the k-mesh.", "HSE06's edges on r²SCAN+rVV10's line-up": 3.26}, {"member": "1/2 O added and 1/2 H added for each outermost cation", "note": "The film is reconstructed at the face that the polarisation points towards, which can move a barrier by several tenths of an eV. It has doubts on a distorted electrode and the k-mesh.", "HSE06's edges on r²SCAN+rVV10's line-up": 3.35}, {"member": "1/2 O removed and 1/2 N added for each outermost cation", "note": "It has doubts on a distorted electrode and the k-mesh.", "HSE06's edges on r²SCAN+rVV10's line-up": 2.48}, {"member": "no change", "note": "It has doubts on a distorted electrode.", "HSE06's edges on r²SCAN+rVV10's line-up": 2.82}]}, {"quantity": "the electron barrier at the top electrode, with the polarisation pointing away from it, in eV", "methods_and_checks": ["Each is a shorted, periodic stack at 0 K, relaxed in r²SCAN+rVV10 in VASP from one domain, with interfaces that the learned potential PET-MAD proposed. The other methods are single points on that structure. The electrodes are strained onto the film, by amounts and in cells that can differ between members. An alloy is one ordered arrangement. A stack with an electrode of pure Fe, Co or Ni has collinear spin, and any other has no spin, even if it's magnetic. A barrier is the distance from the Fermi level to the film's band edge, extrapolated to its outermost cations along the straight line of the electrostatic potential at its middle's atoms, whose slope is the field. In a polar (001) fluorite that line is fitted with a tail from each face, which falls to 31% a plane, so its field is the one that the middle would have without the faces' distortions. These ideal interfaces miss our marks against measured ones, which are rough, oxidised and full of defects. Our 52 barriers with HSE06's edges are a mean of 0.6 eV (28%) off, counting three that we couldn't calculate as wholly wrong, and their changes between electrodes 0.47 eV (94%), with 71% of signs right. In GaN the Fermi level always came out too near the valence band, by up to 1.2 eV. In our own tests, HSE06 in the whole stack differed from its edges alone by a mean of 0.15 eV, and by up to 0.7 (25%). An electrode twice as thick moved two stacks' barriers by up to 0.07 eV (3%), and Quantum ESPRESSO matched VASP's PBEsol barriers to a mean of 0.01 eV (under 1%). Faces of nearly the same energy can have very different barriers, and the search can miss a lower one. Between HfO₂, Hf₀.₅Zr₀.₅O₂ and ZrO₂ on one electrode, beyond the usual shift between those films, 30% of the barriers differed by over 0.25 eV (14% of their mean), and the worst by 2.5 eV, which can reverse the change on switching. So such a difference may come from the face that was found, and not from the film or electrode."], "members": [{"member": "1/2 H added for each outermost cation", "note": "It has doubts on a distorted electrode and the k-mesh.", "r²SCAN+rVV10": 2.08, "PBEsol": 1.81, "LDA": 1.75, "RPBE": 1.86, "TASK": 2.5}, {"member": "1/2 N added for each outermost cation", "note": "It has doubts on a distorted electrode and the k-mesh.", "r²SCAN+rVV10": 2.84, "PBEsol": 2.51, "LDA": 2.46, "RPBE": 2.58, "TASK": 3.37}, {"member": "1/2 O added and 1/2 H added for each outermost cation", "note": "The film is reconstructed at the face that the polarisation points towards, which can move a barrier by several tenths of an eV. It has doubts on a distorted electrode and the k-mesh.", "r²SCAN+rVV10": 2.93, "PBEsol": 2.58, "LDA": 2.52, "RPBE": 2.65, "TASK": 3.48}, {"member": "1/2 O removed and 1/2 N added for each outermost cation", "note": "It has doubts on a distorted electrode and the k-mesh.", "r²SCAN+rVV10": 2.06, "PBEsol": 1.79, "LDA": 1.74, "RPBE": 1.84, "TASK": 2.44}, {"member": "no change", "note": "It has doubts on a distorted electrode.", "r²SCAN+rVV10": 2.4, "PBEsol": 2.09, "LDA": 2.04, "RPBE": 2.15, "TASK": 2.86}], "agreement": {"margin": 0.05, "all methods": {"on_each_member's_sign": {"agree": 5, "disagree": 0}, "on_each_pair's_order": {"agree": 9, "disagree": 0, "too_close_to_tell": 1}}, "PBEsol against r²SCAN+rVV10": {"on_each_member's_sign": {"agree": 5, "disagree": 0}, "on_each_pair's_order": {"agree": 9, "disagree": 0, "too_close_to_tell": 1}, "mean_difference": -0.306, "mean_absolute_difference_as_percent_of_the_mean_size": 12.4, "mean_absolute_difference_in_changes_between_members_as_percent_of_their_mean_size": 8.8}, "LDA against r²SCAN+rVV10": {"on_each_member's_sign": {"agree": 5, "disagree": 0}, "on_each_pair's_order": {"agree": 9, "disagree": 0, "too_close_to_tell": 1}, "mean_difference": -0.36, "mean_absolute_difference_as_percent_of_the_mean_size": 14.6, "mean_absolute_difference_in_changes_between_members_as_percent_of_their_mean_size": 9.2}, "RPBE against r²SCAN+rVV10": {"on_each_member's_sign": {"agree": 5, "disagree": 0}, "on_each_pair's_order": {"agree": 9, "disagree": 0, "too_close_to_tell": 1}, "mean_difference": -0.246, "mean_absolute_difference_as_percent_of_the_mean_size": 10.0, "mean_absolute_difference_in_changes_between_members_as_percent_of_their_mean_size": 6.4}, "TASK against r²SCAN+rVV10": {"on_each_member's_sign": {"agree": 5, "disagree": 0}, "on_each_pair's_order": {"agree": 9, "disagree": 0, "too_close_to_tell": 1}, "mean_difference": 0.468, "mean_absolute_difference_as_percent_of_the_mean_size": 19.0, "mean_absolute_difference_in_changes_between_members_as_percent_of_their_mean_size": 18.0}}}, {"quantity": "the upward polarisation in the film's middle, as a share of the bulk's at the same strain, after relaxing from the upward state", "methods_and_checks": ["Each is a shorted, periodic stack at 0 K, relaxed in r²SCAN+rVV10 in VASP from one domain, with interfaces that the learned potential PET-MAD proposed. The other methods are single points on that structure. The electrodes are strained onto the film, by amounts and in cells that can differ between members. An alloy is one ordered arrangement. A stack with an electrode of pure Fe, Co or Ni has collinear spin, and any other has no spin, even if it's magnetic. The barriers' changes on switching also miss our mark. Eight are a mean of 0.7 eV (130%) from measured ones, which is worse than guessing no change. SrRuO₃'s screening length on BaTiO₃ is 2.1 and 3.4 times two measured ones. An electrode twice as thick moved two stacks' changes by 0.05 eV (14 and 10%). Faces of nearly the same energy can have very different barriers, and the search can miss a lower one. Between HfO₂, Hf₀.₅Zr₀.₅O₂ and ZrO₂ on one electrode, beyond the usual shift between those films, 30% of the barriers differed by over 0.25 eV (14% of their mean), and the worst by 2.5 eV, which can reverse the change on switching. So such a difference may come from the face that was found, and not from the film or electrode."], "members": [{"member": "1/2 H added for each outermost cation", "note": "It has doubts on a distorted electrode and the k-mesh.", "r²SCAN+rVV10": 0.94}, {"member": "1/2 N added for each outermost cation", "note": "It has doubts on a distorted electrode and the k-mesh.", "r²SCAN+rVV10": 0.91}, {"member": "1/2 O added and 1/2 H added for each outermost cation", "note": "The film is reconstructed at the face that the polarisation points towards, which can move a barrier by several tenths of an eV. It has doubts on a distorted electrode and the k-mesh.", "r²SCAN+rVV10": 1.13}, {"member": "1/2 O removed and 1/2 N added for each outermost cation", "note": "It has doubts on a distorted electrode and the k-mesh.", "r²SCAN+rVV10": 0.94}, {"member": "no change", "note": "It has doubts on a distorted electrode.", "r²SCAN+rVV10": 1.0}]}, {"quantity": "the downward polarisation in the film's middle, as a share of the bulk's at the same strain, after relaxing from the downward state", "methods_and_checks": ["Each is a shorted, periodic stack at 0 K, relaxed in r²SCAN+rVV10 in VASP from one domain, with interfaces that the learned potential PET-MAD proposed. The other methods are single points on that structure. The electrodes are strained onto the film, by amounts and in cells that can differ between members. An alloy is one ordered arrangement. A stack with an electrode of pure Fe, Co or Ni has collinear spin, and any other has no spin, even if it's magnetic. The barriers' changes on switching also miss our mark. Eight are a mean of 0.7 eV (130%) from measured ones, which is worse than guessing no change. SrRuO₃'s screening length on BaTiO₃ is 2.1 and 3.4 times two measured ones. An electrode twice as thick moved two stacks' changes by 0.05 eV (14 and 10%). Faces of nearly the same energy can have very different barriers, and the search can miss a lower one. Between HfO₂, Hf₀.₅Zr₀.₅O₂ and ZrO₂ on one electrode, beyond the usual shift between those films, 30% of the barriers differed by over 0.25 eV (14% of their mean), and the worst by 2.5 eV, which can reverse the change on switching. So such a difference may come from the face that was found, and not from the film or electrode."], "members": [{"member": "1/2 H added for each outermost cation", "note": "It has doubts on a distorted electrode and the k-mesh.", "r²SCAN+rVV10": 1.06}, {"member": "1/2 N added for each outermost cation", "note": "It has doubts on a distorted electrode and the k-mesh.", "r²SCAN+rVV10": 0.82}, {"member": "1/2 O added and 1/2 H added for each outermost cation", "note": "The film is reconstructed at the face that the polarisation points towards, which can move a barrier by several tenths of an eV. It has doubts on a distorted electrode and the k-mesh.", "r²SCAN+rVV10": 0.78}, {"member": "1/2 O removed and 1/2 N added for each outermost cation", "note": "It has doubts on a distorted electrode and the k-mesh.", "r²SCAN+rVV10": 1.06}]}, {"quantity": "the top electrode's electron barrier with the polarisation pointing away from it, less that with it pointing towards it, in eV", "methods_and_checks": ["Each is a shorted, periodic stack at 0 K, relaxed in r²SCAN+rVV10 in VASP from one domain, with interfaces that the learned potential PET-MAD proposed. The other methods are single points on that structure. The electrodes are strained onto the film, by amounts and in cells that can differ between members. An alloy is one ordered arrangement. A stack with an electrode of pure Fe, Co or Ni has collinear spin, and any other has no spin, even if it's magnetic. A barrier is the distance from the Fermi level to the film's band edge, extrapolated to its outermost cations along the straight line of the electrostatic potential at its middle's atoms, whose slope is the field. In a polar (001) fluorite that line is fitted with a tail from each face, which falls to 31% a plane, so its field is the one that the middle would have without the faces' distortions. A cubic electrode on a perovskite starts from one registry in both polarities, and otherwise each polarity has its own lowest interfaces. A change in their bonding can outweigh the imperfect screening, and reverse the sign. The barriers' changes on switching also miss our mark. Eight are a mean of 0.7 eV (130%) from measured ones, which is worse than guessing no change. SrRuO₃'s screening length on BaTiO₃ is 2.1 and 3.4 times two measured ones. An electrode twice as thick moved two stacks' changes by 0.05 eV (14 and 10%). Faces of nearly the same energy can have very different barriers, and the search can miss a lower one. Between HfO₂, Hf₀.₅Zr₀.₅O₂ and ZrO₂ on one electrode, beyond the usual shift between those films, 30% of the barriers differed by over 0.25 eV (14% of their mean), and the worst by 2.5 eV, which can reverse the change on switching. So such a difference may come from the face that was found, and not from the film or electrode."], "members": [{"member": "1/2 H added for each outermost cation", "note": "It has doubts on a distorted electrode and the k-mesh.", "r²SCAN+rVV10": -0.08, "PBEsol": -0.08, "LDA": -0.08, "RPBE": -0.08, "TASK": -0.06}, {"member": "1/2 N added for each outermost cation", "note": "It has doubts on a distorted electrode and the k-mesh.", "r²SCAN+rVV10": 0.75, "PBEsol": 0.69, "LDA": 0.69, "RPBE": 0.7, "TASK": 0.86}, {"member": "1/2 O added and 1/2 H added for each outermost cation", "note": "The film is reconstructed at the face that the polarisation points towards, which can move a barrier by several tenths of an eV. It has doubts on a distorted electrode and the k-mesh.", "r²SCAN+rVV10": 0.16, "PBEsol": 0.13, "LDA": 0.13, "RPBE": 0.16, "TASK": 0.22}, {"member": "1/2 O removed and 1/2 N added for each outermost cation", "note": "It has doubts on a distorted electrode and the k-mesh.", "r²SCAN+rVV10": -0.12, "PBEsol": -0.12, "LDA": -0.12, "RPBE": -0.13, "TASK": -0.15}, {"member": "no change", "note": "It has doubts on a distorted electrode.", "r²SCAN+rVV10": -0.01, "PBEsol": -0.01, "LDA": -0.01, "RPBE": -0.01, "TASK": 0.01}], "agreement": {"margin": 0.05, "all methods": {"on_each_member's_sign": {"agree": 4, "disagree": 0, "too_close_to_tell": 1}, "on_each_pair's_order": {"agree": 9, "disagree": 0, "too_close_to_tell": 1}}, "PBEsol against r²SCAN+rVV10": {"on_each_member's_sign": {"agree": 4, "disagree": 0, "too_close_to_tell": 1}, "on_each_pair's_order": {"agree": 9, "disagree": 0, "too_close_to_tell": 1}, "mean_difference": -0.018, "mean_absolute_difference_as_percent_of_the_mean_size": 8.0, "mean_absolute_difference_in_changes_between_members_as_percent_of_their_mean_size": 7.6}, "LDA against r²SCAN+rVV10": {"on_each_member's_sign": {"agree": 4, "disagree": 0, "too_close_to_tell": 1}, "on_each_pair's_order": {"agree": 9, "disagree": 0, "too_close_to_tell": 1}, "mean_difference": -0.018, "mean_absolute_difference_as_percent_of_the_mean_size": 8.0, "mean_absolute_difference_in_changes_between_members_as_percent_of_their_mean_size": 7.6}, "RPBE against r²SCAN+rVV10": {"on_each_member's_sign": {"agree": 4, "disagree": 0, "too_close_to_tell": 1}, "on_each_pair's_order": {"agree": 9, "disagree": 0, "too_close_to_tell": 1}, "mean_difference": -0.012, "mean_absolute_difference_as_percent_of_the_mean_size": 5.4, "mean_absolute_difference_in_changes_between_members_as_percent_of_their_mean_size": 5.6}, "TASK against r²SCAN+rVV10": {"on_each_member's_sign": {"agree": 4, "disagree": 0, "too_close_to_tell": 1}, "on_each_pair's_order": {"agree": 9, "disagree": 0, "too_close_to_tell": 1}, "mean_difference": 0.036, "mean_absolute_difference_as_percent_of_the_mean_size": 21.4, "mean_absolute_difference_in_changes_between_members_as_percent_of_their_mean_size": 16.2}}}, {"quantity": "the top electrode's effective screening length, in Å", "methods_and_checks": ["Each is a shorted, periodic stack at 0 K, relaxed in r²SCAN+rVV10 in VASP from one domain, with interfaces that the learned potential PET-MAD proposed. The other methods are single points on that structure. The electrodes are strained onto the film, by amounts and in cells that can differ between members. An alloy is one ordered arrangement. A stack with an electrode of pure Fe, Co or Ni has collinear spin, and any other has no spin, even if it's magnetic. A barrier is the distance from the Fermi level to the film's band edge, extrapolated to its outermost cations along the straight line of the electrostatic potential at its middle's atoms, whose slope is the field. In a polar (001) fluorite that line is fitted with a tail from each face, which falls to 31% a plane, so its field is the one that the middle would have without the faces' distortions. The effective screening length is ε₀ times the barrier's change on switching, over the displacement field's. A cubic electrode on a perovskite starts from one registry in both polarities, and otherwise each polarity has its own lowest interfaces. A change in their bonding can outweigh the imperfect screening, and reverse the sign. The barriers' changes on switching also miss our mark. Eight are a mean of 0.7 eV (130%) from measured ones, which is worse than guessing no change. SrRuO₃'s screening length on BaTiO₃ is 2.1 and 3.4 times two measured ones. An electrode twice as thick moved two stacks' changes by 0.05 eV (14 and 10%). Faces of nearly the same energy can have very different barriers, and the search can miss a lower one. Between HfO₂, Hf₀.₅Zr₀.₅O₂ and ZrO₂ on one electrode, beyond the usual shift between those films, 30% of the barriers differed by over 0.25 eV (14% of their mean), and the worst by 2.5 eV, which can reverse the change on switching. So such a difference may come from the face that was found, and not from the film or electrode."], "members": [{"member": "1/2 H added for each outermost cation", "note": "It has doubts on a distorted electrode and the k-mesh.", "r²SCAN+rVV10": -0.011}, {"member": "1/2 N added for each outermost cation", "note": "It has doubts on a distorted electrode and the k-mesh.", "r²SCAN+rVV10": 0.125}, {"member": "1/2 O added and 1/2 H added for each outermost cation", "note": "The film is reconstructed at the face that the polarisation points towards, which can move a barrier by several tenths of an eV. It has doubts on a distorted electrode and the k-mesh.", "r²SCAN+rVV10": 0.024}, {"member": "1/2 O removed and 1/2 N added for each outermost cation", "note": "It has doubts on a distorted electrode and the k-mesh.", "r²SCAN+rVV10": -0.017}, {"member": "no change", "note": "It has doubts on a distorted electrode.", "r²SCAN+rVV10": -0.002}]}, {"quantity": "the built-in voltage, as the top's electron barrier less the bottom's at no displacement field, in V", "methods_and_checks": ["Each is a shorted, periodic stack at 0 K, relaxed in r²SCAN+rVV10 in VASP from one domain, with interfaces that the learned potential PET-MAD proposed. The other methods are single points on that structure. The electrodes are strained onto the film, by amounts and in cells that can differ between members. An alloy is one ordered arrangement. A stack with an electrode of pure Fe, Co or Ni has collinear spin, and any other has no spin, even if it's magnetic. A barrier is the distance from the Fermi level to the film's band edge, extrapolated to its outermost cations along the straight line of the electrostatic potential at its middle's atoms, whose slope is the field. In a polar (001) fluorite that line is fitted with a tail from each face, which falls to 31% a plane, so its field is the one that the middle would have without the faces' distortions. The four built-in voltages that we checked against measurements were a mean of 1.3 V (about 190%) off, and two had the wrong sign. Faces of nearly the same energy can have very different barriers, and the search can miss a lower one. Between HfO₂, Hf₀.₅Zr₀.₅O₂ and ZrO₂ on one electrode, beyond the usual shift between those films, 30% of the barriers differed by over 0.25 eV (14% of their mean), and the worst by 2.5 eV, which can reverse the change on switching. So such a difference may come from the face that was found, and not from the film or electrode."], "members": [{"member": "1/2 H added for each outermost cation", "note": "It has doubts on a distorted electrode and the k-mesh.", "r²SCAN+rVV10": -0.24, "PBEsol": -0.22, "LDA": -0.22, "RPBE": -0.23, "TASK": -0.28}, {"member": "1/2 N added for each outermost cation", "note": "It has doubts on a distorted electrode and the k-mesh.", "r²SCAN+rVV10": 0.09, "PBEsol": 0.09, "LDA": 0.09, "RPBE": 0.09, "TASK": 0.11}, {"member": "1/2 O added and 1/2 H added for each outermost cation", "note": "The film is reconstructed at the face that the polarisation points towards, which can move a barrier by several tenths of an eV. It has doubts on a distorted electrode and the k-mesh.", "r²SCAN+rVV10": 0.44, "PBEsol": 0.4, "LDA": 0.4, "RPBE": 0.41, "TASK": 0.51}, {"member": "1/2 O removed and 1/2 N added for each outermost cation", "note": "It has doubts on a distorted electrode and the k-mesh.", "r²SCAN+rVV10": -0.22, "PBEsol": -0.2, "LDA": -0.19, "RPBE": -0.2, "TASK": -0.27}], "agreement": {"margin": 0.05, "all methods": {"on_each_member's_sign": {"agree": 4, "disagree": 0}, "on_each_pair's_order": {"agree": 5, "disagree": 0, "too_close_to_tell": 1}}, "PBEsol against r²SCAN+rVV10": {"on_each_member's_sign": {"agree": 4, "disagree": 0}, "on_each_pair's_order": {"agree": 5, "disagree": 0, "too_close_to_tell": 1}, "mean_difference": 0.0, "mean_absolute_difference_as_percent_of_the_mean_size": 8.1, "mean_absolute_difference_in_changes_between_members_as_percent_of_their_mean_size": 8.5}, "LDA against r²SCAN+rVV10": {"on_each_member's_sign": {"agree": 4, "disagree": 0}, "on_each_pair's_order": {"agree": 5, "disagree": 0, "too_close_to_tell": 1}, "mean_difference": 0.0025, "mean_absolute_difference_as_percent_of_the_mean_size": 9.1, "mean_absolute_difference_in_changes_between_members_as_percent_of_their_mean_size": 9.8}, "RPBE against r²SCAN+rVV10": {"on_each_member's_sign": {"agree": 4, "disagree": 0}, "on_each_pair's_order": {"agree": 5, "disagree": 0, "too_close_to_tell": 1}, "mean_difference": 0.0, "mean_absolute_difference_as_percent_of_the_mean_size": 6.1, "mean_absolute_difference_in_changes_between_members_as_percent_of_their_mean_size": 6.8}, "TASK against r²SCAN+rVV10": {"on_each_member's_sign": {"agree": 4, "disagree": 0}, "on_each_pair's_order": {"agree": 5, "disagree": 0, "too_close_to_tell": 1}, "mean_difference": 0.0, "mean_absolute_difference_as_percent_of_the_mean_size": 18.2, "mean_absolute_difference_in_changes_between_members_as_percent_of_their_mean_size": 17.9}}}, {"quantity": "the energy polarised upwards less downwards, in J/m²", "methods_and_checks": ["Each is a shorted, periodic stack at 0 K, relaxed in r²SCAN+rVV10 in VASP from one domain, with interfaces that the learned potential PET-MAD proposed. The other methods are single points on that structure. The electrodes are strained onto the film, by amounts and in cells that can differ between members. An alloy is one ordered arrangement. A stack with an electrode of pure Fe, Co or Ni has collinear spin, and any other has no spin, even if it's magnetic. These energies have no measured values to be checked against. Faces of nearly the same energy can have very different barriers, and the search can miss a lower one. Between HfO₂, Hf₀.₅Zr₀.₅O₂ and ZrO₂ on one electrode, beyond the usual shift between those films, 30% of the barriers differed by over 0.25 eV (14% of their mean), and the worst by 2.5 eV, which can reverse the change on switching. So such a difference may come from the face that was found, and not from the film or electrode."], "members": [{"member": "1/2 H added for each outermost cation", "note": "It has doubts on a distorted electrode and the k-mesh.", "r²SCAN+rVV10": 0.06, "PBEsol": 0.09, "LDA": 0.07, "RPBE": 0.07}, {"member": "1/2 N added for each outermost cation", "note": "It has doubts on a distorted electrode and the k-mesh.", "r²SCAN+rVV10": -0.11, "PBEsol": -0.02, "LDA": 0.0, "RPBE": -0.15}, {"member": "1/2 O added and 1/2 H added for each outermost cation", "note": "The film is reconstructed at the face that the polarisation points towards, which can move a barrier by several tenths of an eV. It has doubts on a distorted electrode and the k-mesh.", "r²SCAN+rVV10": -0.25, "PBEsol": -0.21, "LDA": -0.21, "RPBE": -0.17}, {"member": "1/2 O removed and 1/2 N added for each outermost cation", "note": "It has doubts on a distorted electrode and the k-mesh.", "r²SCAN+rVV10": 0.08, "PBEsol": 0.22, "LDA": 0.28, "RPBE": -0.09}], "agreement": {"margin": 0.03, "all methods": {"on_each_member's_sign": {"agree": 2, "disagree": 1, "too_close_to_tell": 1}, "on_each_pair's_order": {"agree": 4, "disagree": 1, "too_close_to_tell": 1}}, "PBEsol against r²SCAN+rVV10": {"on_each_member's_sign": {"agree": 3, "disagree": 0, "too_close_to_tell": 1}, "on_each_pair's_order": {"agree": 5, "disagree": 0, "too_close_to_tell": 1}, "mean_difference": 0.075, "mean_absolute_difference_as_percent_of_the_mean_size": 60.0, "mean_absolute_difference_in_changes_between_members_as_percent_of_their_mean_size": 32.8}, "LDA against r²SCAN+rVV10": {"on_each_member's_sign": {"agree": 3, "disagree": 0, "too_close_to_tell": 1}, "on_each_pair's_order": {"agree": 5, "disagree": 0, "too_close_to_tell": 1}, "mean_difference": 0.09, "mean_absolute_difference_as_percent_of_the_mean_size": 72.0, "mean_absolute_difference_in_changes_between_members_as_percent_of_their_mean_size": 55.2}, "RPBE against r²SCAN+rVV10": {"on_each_member's_sign": {"agree": 3, "disagree": 1}, "on_each_pair's_order": {"agree": 4, "disagree": 0, "too_close_to_tell": 2}, "mean_difference": -0.03, "mean_absolute_difference_as_percent_of_the_mean_size": 60.0, "mean_absolute_difference_in_changes_between_members_as_percent_of_their_mean_size": 69.0}}}, {"quantity": "the energy of the change, with the film polarised upwards, in eV for each atom or OH added, removed or replaced, against the gases' molecules", "methods_and_checks": ["Each is a shorted, periodic stack at 0 K, relaxed in r²SCAN+rVV10 in VASP from one domain, with interfaces that the learned potential PET-MAD proposed. The other methods are single points on that structure. The electrodes are strained onto the film, by amounts and in cells that can differ between members. An alloy is one ordered arrangement. A stack with an electrode of pure Fe, Co or Ni has collinear spin, and any other has no spin, even if it's magnetic. These energies have no measured values to be checked against. Faces of nearly the same energy can have very different barriers, and the search can miss a lower one. Between HfO₂, Hf₀.₅Zr₀.₅O₂ and ZrO₂ on one electrode, beyond the usual shift between those films, 30% of the barriers differed by over 0.25 eV (14% of their mean), and the worst by 2.5 eV, which can reverse the change on switching. So such a difference may come from the face that was found, and not from the film or electrode."], "members": [{"member": "1/2 H added for each outermost cation", "note": "It has doubts on a distorted electrode and the k-mesh.", "r²SCAN+rVV10": -0.07, "PBEsol": -0.25, "LDA": -0.42, "RPBE": 0.15}, {"member": "1/2 N added for each outermost cation", "note": "It has doubts on a distorted electrode and the k-mesh.", "r²SCAN+rVV10": 0.89, "PBEsol": 0.82, "LDA": 0.62, "RPBE": 1.04}, {"member": "1/2 O added and 1/2 H added for each outermost cation", "note": "The film is reconstructed at the face that the polarisation points towards, which can move a barrier by several tenths of an eV. It has doubts on a distorted electrode and the k-mesh.", "r²SCAN+rVV10": -2.32, "PBEsol": -2.26, "LDA": -2.75, "RPBE": -1.65}, {"member": "1/2 O removed and 1/2 N added for each outermost cation", "note": "It has doubts on a distorted electrode and the k-mesh.", "r²SCAN+rVV10": 3.43, "PBEsol": 3.19, "LDA": 3.3, "RPBE": 3.27}], "agreement": {"margin": 0.05, "all methods": {"on_each_member's_sign": {"agree": 3, "disagree": 1}, "on_each_pair's_order": {"agree": 6, "disagree": 0}}, "PBEsol against r²SCAN+rVV10": {"on_each_member's_sign": {"agree": 4, "disagree": 0}, "on_each_pair's_order": {"agree": 6, "disagree": 0}, "mean_difference": -0.108, "mean_absolute_difference_as_percent_of_the_mean_size": 8.2, "mean_absolute_difference_in_changes_between_members_as_percent_of_their_mean_size": 5.5}, "LDA against r²SCAN+rVV10": {"on_each_member's_sign": {"agree": 4, "disagree": 0}, "on_each_pair's_order": {"agree": 6, "disagree": 0}, "mean_difference": -0.295, "mean_absolute_difference_as_percent_of_the_mean_size": 17.6, "mean_absolute_difference_in_changes_between_members_as_percent_of_their_mean_size": 5.4}, "RPBE against r²SCAN+rVV10": {"on_each_member's_sign": {"agree": 3, "disagree": 1}, "on_each_pair's_order": {"agree": 6, "disagree": 0}, "mean_difference": 0.22, "mean_absolute_difference_as_percent_of_the_mean_size": 17.9, "mean_absolute_difference_in_changes_between_members_as_percent_of_their_mean_size": 14.1}}}, {"quantity": "the energy of the change, with the film polarised downwards, in eV for each atom or OH added, removed or replaced, against the gases' molecules", "methods_and_checks": ["Each is a shorted, periodic stack at 0 K, relaxed in r²SCAN+rVV10 in VASP from one domain, with interfaces that the learned potential PET-MAD proposed. The other methods are single points on that structure. The electrodes are strained onto the film, by amounts and in cells that can differ between members. An alloy is one ordered arrangement. A stack with an electrode of pure Fe, Co or Ni has collinear spin, and any other has no spin, even if it's magnetic. These energies have no measured values to be checked against. Faces of nearly the same energy can have very different barriers, and the search can miss a lower one. Between HfO₂, Hf₀.₅Zr₀.₅O₂ and ZrO₂ on one electrode, beyond the usual shift between those films, 30% of the barriers differed by over 0.25 eV (14% of their mean), and the worst by 2.5 eV, which can reverse the change on switching. So such a difference may come from the face that was found, and not from the film or electrode."], "members": [{"member": "1/2 H added for each outermost cation", "note": "It has doubts on a distorted electrode and the k-mesh.", "r²SCAN+rVV10": -0.15, "PBEsol": -0.38, "LDA": -0.53, "RPBE": 0.05}, {"member": "1/2 N added for each outermost cation", "note": "It has doubts on a distorted electrode and the k-mesh.", "r²SCAN+rVV10": 1.05, "PBEsol": 0.85, "LDA": 0.61, "RPBE": 1.25}, {"member": "1/2 O added and 1/2 H added for each outermost cation", "note": "The film is reconstructed at the face that the polarisation points towards, which can move a barrier by several tenths of an eV. It has doubts on a distorted electrode and the k-mesh.", "r²SCAN+rVV10": -1.97, "PBEsol": -1.97, "LDA": -2.45, "RPBE": -1.41}, {"member": "1/2 O removed and 1/2 N added for each outermost cation", "note": "It has doubts on a distorted electrode and the k-mesh.", "r²SCAN+rVV10": 3.32, "PBEsol": 2.88, "LDA": 2.9, "RPBE": 3.4}], "agreement": {"margin": 0.05, "all methods": {"on_each_member's_sign": {"agree": 3, "disagree": 0, "too_close_to_tell": 1}, "on_each_pair's_order": {"agree": 6, "disagree": 0}}, "PBEsol against r²SCAN+rVV10": {"on_each_member's_sign": {"agree": 4, "disagree": 0}, "on_each_pair's_order": {"agree": 6, "disagree": 0}, "mean_difference": -0.217, "mean_absolute_difference_as_percent_of_the_mean_size": 13.4, "mean_absolute_difference_in_changes_between_members_as_percent_of_their_mean_size": 7.9}, "LDA against r²SCAN+rVV10": {"on_each_member's_sign": {"agree": 4, "disagree": 0}, "on_each_pair's_order": {"agree": 6, "disagree": 0}, "mean_difference": -0.43, "mean_absolute_difference_as_percent_of_the_mean_size": 26.5, "mean_absolute_difference_in_changes_between_members_as_percent_of_their_mean_size": 1.9}, "RPBE against r²SCAN+rVV10": {"on_each_member's_sign": {"agree": 3, "disagree": 0, "too_close_to_tell": 1}, "on_each_pair's_order": {"agree": 6, "disagree": 0}, "mean_difference": 0.26, "mean_absolute_difference_as_percent_of_the_mean_size": 16.0, "mean_absolute_difference_in_changes_between_members_as_percent_of_their_mean_size": 8.4}}}]}